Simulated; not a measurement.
{"formula": "Mo2FeNi3", "space_group": "P6_3/mmc", "property": "Bader charges", "method": {"name": "r²SCAN, with Bader's analysis of the density", "program": "our DFT code", "known_error": "In our tests on over 100 crystals, our DFT code's and VASP's mean charges of an element differed by 0.01 e in the median, and by about 0.3 e at most, in perchlorates, where our DFT code's match a calculation with all the electrons."}, "notes": ["A Bader charge is not an oxidation state: in a salt it's usually smaller, and in an alloy it also counts how the atoms share the space.", "Our own script averages the atoms' charges, and gives any maximum of the density on a bond between two like atoms of a non-metal or metalloid to those atoms.", "Electrons between the atoms, as in an electride, count as an atom's unless the density has a maximum there.", "The remaining notes are on the crystal's structure and ground state.", "r²SCAN puts the magnetic metals Cr, Fe and Co too low in energy beside many of their compounds, so one that has been made can seem unstable, most of all where that element is among its competing phases.", "r²SCAN can give a metal moments that are too large, or that the real one lacks, and can choose the wrong order."], "structure": {"cell": {"a": 4.773, "c": 7.511}, "sites": [["Mo", "4f", "1/3", "2/3", 0.0693], ["Fe", "2a", 0, 0, 0], ["Ni", "6h", 0.8286, 0.6572, 0.25]], "relaxed_in": "r²SCAN", "starting_structure": "a calculated one from the Alexandria database"}, "values": {"mean_charges_e": {"Mo": 0.5, "Fe": 0.2, "Ni": -0.4}, "mean_basin_volumes_Å3": {"Mo": 14.7, "Fe": 10.7, "Ni": 11.3}}, "ground_state": {"method": "r²SCAN", "program": "our DFT code", "energy_above_hull_meV_per_atom": 84, "magnetic_order": "ferromagnetic"}, "run_times": {"this_property": ["Our DFT code, r²SCAN single point with Bader charges (12 atoms, 847 k-points, spin-polarised): 33 s on 16 vCPUs (AMD EPYC)."]}}